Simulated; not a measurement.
{"material": "amorphous Zr₆₁Al₃₉ oxynitride with 44% N", "family": "amorphous high-κ oxides", "design": {"base": "Zr", "second": "Al", "second_percent": 39, "third": null, "third_percent": 0, "fourth": null, "fourth_percent": 0, "nitrogen": 44}, "nominal_atomic_percent": {"Al": 15.73, "N": 26.25, "O": 33.41, "Zr": 24.6}, "method": "One cell of this glass, which learned potentials quenched from the melt and DFT then relaxed. One cell's values scatter about the glass's. Springs kept the hot anions from pairing. So fast a quench leaves more disorder than a real glass has, and the composition may really crystallise or unmix. VASP then calculated the cells in r²SCAN+rVV10 at one k-point, without spin. A cell counts as relaxed if no force is over 0.15 eV/Å. A learned potential proposes how the ions follow a strain or a field, and directions in which it slides are pinned. That can leave one cell's modulus a fifth too high. The moduli are Voigt's averages, an upper bound. Neighbours are counted within 1.32 times the cation's usual distance to its three nearest anions, and their means are over the cations. The mean bond length averages each kind of bond's median. The formation energy is from the elements' crystals and molecules, whose runs had their own cutoff and k-meshes, with no correction. The electrons' responses are plain r²SCAN's. The spectrum is of independent electrons on a finer mesh, with the empty bands raised by HSE06's shift. Tauc's line is fitted where α is 30,000 to 200,000 per cm, and no gap is given where it ends well below the cells' lowest transitions. The index is at 633 nm, from ε∞ in a finite field, with that spectrum's dispersion.", "check_against_measurements": {"summary": "Against measurements on dense films and bulk glasses of oxides and oxynitrides, this method's mean error, and its root-mean-square error in a change, were: density 1% low and 5% (45 cases); Young's modulus 18% low and 21% (29 cases); index 1% high and 3% (34 cases); dielectric constant κ 3% low and 37% (76 cases); Tauc gap 13% low and 23% (31 cases, and 1 with no value). Over amorphous materials of all sorts, they were 1% high and 2% for 50 bond lengths, and 1% high and 13% for 53 coordination numbers. No formation energy or thermal conductivity was compared.", "properties": {"density": {"bar": "met", "least_change_taken_as_resolved": "12%"}, "Young's modulus": {"bar": "missed, with an error in a change of 21% (23% among films), against a bar of 11% and 64% for predicting no change", "least_change_taken_as_resolved": "26%"}, "refractive index": {"bar": "missed, with an error in a change of 4.1% among films, against a bar of 3.5% and 19% for predicting no change", "least_change_taken_as_resolved": "7%"}, "dielectric constant κ": {"bar": "missed, with an error in a change of 37% (45% among films), against a bar of 15% and 90% for predicting no change", "least_change_taken_as_resolved": "57%"}, "Tauc gap": {"bar": "missed, with an error in a change of 23%, against a bar of 9% and 39% for predicting no change", "least_change_taken_as_resolved": "26%"}, "mean bond length": {"bar": "missed, with an error in a change of 2.7% among films, against a bar of 2% and 22% for predicting no change", "least_change_taken_as_resolved": "4%"}, "mean coordination number": {"bar": "missed, with an error in a change of 13% (15% among films), against a bar of 10% and 69% for predicting no change", "least_change_taken_as_resolved": "17%"}}}, "known_limit": "In the comparison with measurements, five of nine films with much La or Zr had a calculated κ of 1.6 to 1.8 times the measured one, though two of LaLuO₃ had a third too little. So a rise in κ that comes from adding either may not be real.", "atoms_in_the_cell": {"Al": 16, "N": 26, "O": 33, "Zr": 24}, "density_g_per_cm3": 4.749, "youngs_modulus_gpa": 140.632, "mean_coordination": 5.15, "mean_bond_length_angstrom": 2.047, "formation_energy_ev_per_atom": -2.546, "static_dielectric_constant": 20.146, "refractive_index": 2.335, "tauc_gap_ev": 3.495, "bulk_modulus_gpa": 132.211, "shear_modulus_gpa": 53.16, "electronic_dielectric_constant": 5.134, "hse06_gap_between_levels_at_gamma_ev": 2.908, "failures": [], "structure_from_the_learned_potential": {"cubic_cell_side_angstrom": 10.697, "positions_angstrom": {"Al": [[5.71, 9.585, 3.132], [10.376, 8.835, 10.259], [1.57, 10.28, 8.974], [3.396, 0.748, 3.862], [1.294, 4.972, 10.652], [5.058, 3.568, 4.116], [6.868, 9.586, 6.042], [1.214, 9.394, 4.248], [2.719, 1.258, 6.747], [2.637, 2.901, 2.107], [4.907, 2.999, 7.433], [10.308, 3.29, 1.865], [8.73, 4.955, 3.568], [1.403, 6.563, 8.004], [7.72, 10.337, 0.562], [4.251, 0.736, 1.076]], "N": [[1.625, 2.441, 5.813], [2.852, 5.241, 4.463], [2.117, 6.419, 9.752], [2.463, 1.408, 0.989], [1.172, 5.127, 6.709], [1.722, 1.288, 8.336], [9.168, 4.398, 7.45], [10.695, 10.193, 5.413], [10.354, 5.82, 4.17], [5.883, 1.824, 1.756], [9.434, 1.778, 7.654], [5.544, 9.166, 7.451], [7.934, 6.288, 2.419], [7.33, 10.17, 2.423], [0.709, 3.636, 9.479], [5.326, 5.273, 3.199], [3.708, 2.499, 3.518], [1.354, 9.558, 0.014], [8.182, 3.953, 10.147], [8.58, 3.537, 2.369], [4.693, 1.686, 9.932], [3.58, 3.977, 8.306], [7.784, 5.077, 5.178], [10.661, 8.914, 2.931], [0.057, 4.998, 1.293], [2.274, 7.204, 1.999]], "O": [[4.688, 7.151, 0.146], [4.841, 3.916, 5.891], [4.111, 9.877, 0.063], [5.473, 9.654, 4.895], [6.626, 3.232, 7.799], [9.448, 10.007, 0.461], [8.002, 0.231, 5.45], [6.691, 9.546, 10.02], [8.031, 9.314, 7.507], [5.555, 4.642, 0.193], [10.433, 1.918, 0.721], [2.552, 8.319, 4.612], [7.46, 6.586, 10.125], [6.645, 2.624, 4.544], [7.893, 6.747, 7.441], [5.508, 6.113, 8.307], [4.771, 6.954, 5.482], [3.028, 0.004, 5.502], [4.255, 10.459, 2.654], [7.764, 8.291, 4.925], [7.825, 1.257, 10.449], [2.882, 7.207, 7.225], [10.562, 7.268, 7.674], [10.615, 9.661, 8.648], [9.769, 2.995, 5.018], [1.673, 0.25, 3.366], [9.617, 0.864, 3.061], [2.751, 4.117, 0.68], [3.051, 9.659, 8.188], [5.417, 7.85, 2.815], [0.974, 2.959, 2.977], [4.439, 1.327, 7.253], [10.066, 7.309, 0.367]], "Zr": [[3.495, 5.386, 6.422], [2.614, 2.481, 9.799], [6.299, 2.677, 0.044], [8.921, 9.661, 3.774], [9.38, 2.404, 9.71], [9.558, 10.494, 7.112], [6.611, 6.563, 4.524], [8.834, 5.567, 0.656], [7.429, 5.036, 8.515], [4.849, 10.518, 8.978], [6.001, 6.242, 1.514], [6.824, 8.023, 8.637], [7.533, 1.791, 2.954], [9.593, 6.097, 6.375], [1.116, 4.393, 4.688], [8.102, 3.011, 6.176], [0.616, 0.196, 1.465], [2.862, 8.097, 0.289], [3.596, 6.846, 3.544], [0.298, 1.411, 4.607], [3.84, 8.846, 6.308], [4.146, 5.467, 9.657], [0.483, 3.239, 7.485], [0.269, 6.945, 2.381]]}}, "structure_relaxed_by_dft": {"cubic_cell_side_angstrom": 10.71, "positions_angstrom": {"Al": [[5.719, 9.594, 3.133], [10.389, 8.844, 10.265], [1.576, 10.288, 8.979], [3.411, 0.744, 3.862], [1.295, 4.975, 10.665], [5.055, 3.577, 4.116], [6.879, 9.599, 6.041], [1.208, 9.399, 4.245], [2.728, 1.255, 6.761], [2.636, 2.904, 2.102], [4.915, 3.016, 7.428], [10.32, 3.293, 1.865], [8.741, 4.944, 3.577], [1.396, 6.577, 8.018], [7.735, 10.342, 0.56], [4.263, 0.737, 1.065]], "N": [[1.61, 2.438, 5.84], [2.854, 5.282, 4.503], [2.125, 6.416, 9.76], [2.463, 1.409, 0.979], [1.159, 5.141, 6.722], [1.736, 1.285, 8.353], [9.188, 4.397, 7.468], [0.001, 10.223, 5.399], [10.371, 5.791, 4.154], [5.896, 1.829, 1.791], [9.437, 1.774, 7.671], [5.555, 9.177, 7.45], [7.925, 6.289, 2.43], [7.341, 10.177, 2.418], [0.73, 3.629, 9.495], [5.324, 5.289, 3.227], [3.7, 2.506, 3.519], [1.357, 9.56, 0.006], [8.189, 3.968, 10.163], [8.595, 3.53, 2.381], [4.712, 1.675, 9.985], [3.598, 3.986, 8.324], [7.811, 5.073, 5.194], [10.673, 8.905, 2.94], [0.038, 4.998, 1.268], [2.283, 7.187, 1.995]], "O": [[4.702, 7.174, 0.12], [4.834, 3.923, 5.889], [4.099, 9.89, 0.052], [5.489, 9.67, 4.894], [6.632, 3.245, 7.786], [9.463, 10.021, 0.454], [8.018, 0.234, 5.448], [6.697, 9.574, 10.022], [8.04, 9.328, 7.504], [5.555, 4.65, 0.222], [10.438, 1.922, 0.722], [2.564, 8.353, 4.605], [7.467, 6.598, 10.128], [6.645, 2.637, 4.545], [7.898, 6.746, 7.438], [5.503, 6.108, 8.312], [4.783, 6.969, 5.501], [3.057, 0.024, 5.509], [4.272, 10.48, 2.645], [7.773, 8.304, 4.927], [7.828, 1.263, 10.484], [2.855, 7.235, 7.222], [10.551, 7.273, 7.742], [10.624, 9.694, 8.66], [9.765, 2.977, 5.007], [1.687, 0.235, 3.36], [9.642, 0.847, 3.045], [2.756, 4.125, 0.684], [3.06, 9.681, 8.189], [5.425, 7.859, 2.823], [0.978, 2.975, 2.972], [4.443, 1.345, 7.288], [10.077, 7.322, 0.371]], "Zr": [[3.526, 5.424, 6.448], [2.609, 2.478, 9.805], [6.307, 2.689, 0.081], [8.928, 9.666, 3.774], [9.372, 2.403, 9.726], [9.575, 10.506, 7.11], [6.624, 6.554, 4.538], [8.836, 5.593, 0.657], [7.429, 5.043, 8.52], [4.863, 10.534, 8.992], [6.0, 6.255, 1.527], [6.842, 8.036, 8.632], [7.553, 1.794, 2.965], [9.622, 6.096, 6.398], [1.137, 4.395, 4.718], [8.103, 3.023, 6.161], [0.619, 0.2, 1.458], [2.864, 8.099, 0.285], [3.603, 6.863, 3.551], [0.313, 1.42, 4.589], [3.837, 8.871, 6.315], [4.141, 5.464, 9.686], [0.48, 3.235, 7.513], [0.276, 6.936, 2.382]]}}, "run_times": ["melt and quench on the learned potential PET-MAD-S 1.6 (with VASP's single points, to correct its pressure), 6 runs (97 to 102 atoms): 5,882 to 9,170 s each on 4 vCPUs (AMD EPYC, Intel Xeon).", "r²SCAN+rVV10 relaxation in VASP, 6 runs (97 to 102 atoms): 242 to 686 s each on 16 vCPUs (AMD EPYC, Intel Xeon).", "r²SCAN response to a field in VASP, 4 runs (97 to 102 atoms): 1,228 to 1,856 s each on 16 vCPUs (AMD EPYC, Intel Xeon).", "r²SCAN+rVV10 force constants in VASP, 4 runs (97 to 102 atoms): 345 to 913 s each on 16 vCPUs (AMD EPYC, Intel Xeon).", "r²SCAN+rVV10 elastic constants in VASP, 6 runs (97 to 102 atoms): 737 to 1,039 s each on 16 vCPUs (AMD EPYC, Intel Xeon).", "HSE06 levels in VASP, 4 runs (97 to 102 atoms): 193 to 262 s each on 16 vCPUs (AMD EPYC, Intel Xeon).", "r²SCAN optical spectrum in VASP, 4 runs (97 to 102 atoms): 471 to 1,146 s each on 16 vCPUs (AMD EPYC, Intel Xeon)."]}